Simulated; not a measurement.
{"formula": "Mg4SnSi", "space_group": "R-3m", "property": "Mössbauer parameters", "of": {"nucleus": "119Sn"}, "method": {"name": "r²SCAN", "program": "dft", "known_error": "In our tests its isomer shifts missed 27 measured ones by 0.12 mm/s on average, and its splittings were typically a quarter off, and too large for tin(II)."}, "notes": ["The parameters are for atoms at rest. Velocities are for the γ ray of 23.87 keV. The splitting has the sign of eQVzz, for the excited level's tabulated quadrupole moment Q of −132 mb (Stone, IAEA, INDC(NDS)-0833, 2021).", "The isomer shift is against CaSnO₃ or SnO₂, from the density at the nucleus by a straight line that is fitted to the measured shifts of 27 sites. How well it ranks similar crystals hasn't been tested.", "Spin–orbit coupling is left out, which can move the gradients at and beside Sn. In our tests it moved some heavy elements' by next to nothing, and Bi's in Bi₂Se₃ by over half.", "The remaining notes are on the crystal's structure and ground state.", "With spin–orbit coupling a gap in r²SCAN is usually too narrow, so it needn't be nearer the real one than the gap without."], "caution": "The crystal's structure or ground state is in some doubt; see the notes after the results.", "values": {"sites": {"Sn": {"isomer_shift_mm_per_s": 1.7, "quadrupole_splitting_mm_per_s": -0.34, "Vzz_1e21_V_per_m2": 4.05, "asymmetry": 0, "Vzz_axis": "along c (towards a neighbouring Mg)"}}}, "structure": {"cell": {"a": 4.636, "c": 22.674}, "sites": [["Mg", "6c", 0, 0, 0.1283], ["Mg", "6c", 0, 0, 0.3788], ["Sn", "3a", 0, 0, 0], ["Si", "3b", 0, 0, 0.5]], "relaxed_in": "r²SCAN", "starting_structure": "a calculated one from the Materials Project"}, "ground_state": {"method": "r²SCAN", "program": "dft", "energy_above_hull_meV_per_atom": 20, "magnetic_order": "none"}, "notes_on_the_results": {"notes": ["By Löwdin's projections, Sn's valence shell holds 1.69 s and 4.75 p electrons, of which the p orbital along the axis of Vzz holds 1.56 electrons, and the two across it 1.60 each on average. These counts move charge from anions to cations, so they compare only between sites with like neighbours, and to about 0.03 electron. In our tests an imbalance of under 0.2 electron followed the gradient poorly. In a few test crystals an s electron was worth about +3.6 mm/s of shift, and a p electron −0.4.", "The remaining notes are on the crystal's structure and ground state.", "In r²SCAN, a gap as narrow as this crystal's is often half the real one, or less."]}, "run_times": {"this_property": ["r²SCAN single point with electric field gradients (6 atoms, 256 k-points): 7 s on 4 vCPUs (AMD EPYC).", "r²SCAN single point (6 atoms, 256 k-points): 7 s on 4 vCPUs (AMD EPYC).", "Together these used 56 vCPU-seconds."]}}